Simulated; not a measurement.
{"formula": "NaLiPbSe2", "space_group": "C2/m", "property": "orbital make-up of the electronic states", "method": {"name": "r²SCAN+rVV10, with Löwdin's projections of the states", "program": "our DFT code", "known_error": "In our tests on 61 crystals, our DFT code and VASP agreed within 0.05 eV on a centre and 1 point on a share nine times in ten, but another choice of orbitals often changes a share by 10 to 60% of itself, and typically moves a centre by 0.1 eV, or by 0.3 for an early metal's d and 0.7 for a metal's p."}, "notes": ["Our DFT code projects the states on free atoms' orbitals, made orthogonal by Löwdin's method, and our own script averages over energy, so counts and shares are approximate.", "A shell's centre is the mean energy of the middle 80% of its filled states, over all its element's atoms, and its marks are the means around their 10% and 90% points. Its count includes its share of the bonds, so a formally empty shell has one too.", "Energies are from the valence-band top, and states are counted down to −17 eV. A shell may have gaps between its marks, so its centre is a mean and needn't be a level. Weight in a distant band can pull a mark far out, and the centre too.", "The shares of the highest filled and the lowest empty state are means over any states that are degenerate with them. Those within 0.3 eV can differ, since a flatter band nearby can outweigh that state.", "The rest of the states lies in shells that aren't named, such as most elements' outer s, or in no orbital, as between the atoms. Most metals' empty p shells aren't projected on, so their neighbours' counts and shares take in part of that weight.", "These states are calculated without spin–orbit coupling, which would split Pb 6p and Se 4p.", "The remaining notes are on the crystal's structure and ground state.", "Without spin–orbit coupling, the gap in r²SCAN+rVV10 of a compound of Pb, Bi or Po can be far wider than the real one, as it is in PbTe and Bi₂Te₃.", "With spin–orbit coupling a gap in r²SCAN+rVV10 is usually too narrow, so it needn't be nearer the real one than the gap without."], "values": {"filled_shells": {"Pb 6s": {"electrons_per_atom": 1.9, "centre_eV": -7.12, "lower_mark_eV": -9.4, "upper_mark_eV": -1.9}, "Pb 6p": {"electrons_per_atom": 1.7, "centre_eV": null, "lower_mark_eV": null, "upper_mark_eV": -1.2}, "Se 4p": {"electrons_per_atom": 5.0, "centre_eV": -1.65, "lower_mark_eV": -3.3, "upper_mark_eV": -0.5}}, "shares_within_0.3_eV_of_the_valence_band_top_percent": {"Se 4p": 84, "Pb 6s": 10, "Pb 6p": 4, "the rest": 2}, "shares_within_0.3_eV_of_the_conduction_band_bottom_percent": {"Pb 6p": 59, "Se 4p": 12, "Pb 6s": 2, "the rest": 28}, "shares_of_the_highest_filled_state_percent": {"Se 4p": 84, "Pb 6s": 11, "Pb 6p": 3, "the rest": 2}, "shares_of_the_lowest_empty_state_percent": {"Pb 6p": 61, "Se 4p": 1, "Pb 6s": 1, "the rest": 38}}, "structure": {"cell": {"a": 15.11, "b": 4.216, "c": 8.007, "beta": 98.96}, "sites": [["Na", "4i", 0.2164, 0, 0.3037], ["Li", "4i", 0.1889, 0, 0.917], ["Pb", "4i", 0.4715, 0, 0.273], ["Se", "4i", 0.135, 0, 0.603], ["Se", "4i", 0.3612, 0, 0.9516]], "relaxed_in": "r²SCAN+rVV10", "starting_structure": "a calculated one from the Alexandria database"}, "ground_state": {"method": "r²SCAN+rVV10", "program": "our DFT code", "energy_above_hull_meV_per_atom": 74, "magnetic_order": "none"}, "notes_on_the_results": {"notes": ["Part of Pb 6p lies far down, among the s bands, which pull its lower mark down to −10.5 eV, and can pull its centre too, which comes out at −3.03 eV, so neither is given as a value."]}, "run_times": {"this_property": ["Our DFT code, r²SCAN+rVV10 single point with density of states (10 atoms, 144 k-points, 1,372-point k-mesh for the density of states): 23 s on 16 vCPUs (AMD EPYC)."]}}